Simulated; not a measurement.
{"formula": "CuInZrS3", "space_group": "Cmcm", "property": "electronic permittivity and Born charges", "method": {"name": "HSE06 perturbation theory, with the ions held, on the structure from r²SCAN", "program": "dft", "known_error": "In our tests of HSE06 on 19 crystals without moments, the electronic permittivity was typically 2% from the measured one, and at worst 35% too low."}, "notes": ["The structure's stability wasn't tested in HSE06.", "The remaining notes are on the crystal's structure and ground state.", "r²SCAN puts Cu's and Ag's filled d levels too high, so such a compound's gap is typically 0.6 to 1.1 eV too narrow, and can close."], "caution": "Some of these results are doubtful; see the notes after them.", "values": {"electronic_permittivity": null, "refractive_index": null, "principal_refractive_indices": null, "birefringence": null, "reflectance_below_the_gap": null, "electronic_polarisability_Å3_per_formula_unit": null, "electronic_permittivity_tensor": null, "born_charges_e": null}, "structure": {"cell": {"a": 3.707, "b": 13.98, "c": 9.779}, "sites": [["Cu", "4c", 0, 0.4616, 0.25], ["In", "4c", 0, 0.74, 0.25], ["Zr", "4a", 0, 0, 0], ["S", "4c", 0, 0.0631, 0.25], ["S", "8f", 0, 0.3756, 0.0522]], "relaxed_in": "r²SCAN", "starting_structure": "a calculated one from the Alexandria database"}, "ground_state": {"method": "r²SCAN", "program": "dft", "energy_above_hull_meV_per_atom": 25, "magnetic_order": "none"}, "notes_on_the_results": {"notes": ["Those differ slightly, which adds to the error of any difference between the runs, and can by itself fail a check.", "The numbers that follow are only as calculated, and are too unsure to count as results. The response to a field didn't converge with the k-points of our usual mesh, and no finer one was run.", "Electronic permittivity ε∞, with the ions held: 9.49 along a, 8.83 along b and 9.99 along c, with a mean of 9.44. Well below the gap and above the vibrations, the mean gives a refractive index of 3.072, and the birefringence is 0.188.", "Born charges in e, as means over directions: Cu +0.04 (principal values −0.29, +0.10 and +0.32), In +2.57 (principal values +2.00, +2.20 and +3.50), Zr +5.97 (principal values +3.29, +7.08 and +7.52), S1 −2.85 (principal values −4.83, −2.01 and −1.71), S2 −2.86 (principal values −3.83, −2.95 and −1.81).", "Where the gap without exact exchange is narrow or closed, as it is here, HSE06's electronic permittivity can be far off."]}, "run_times": {"this_property": ["HSE06 single point (12 atoms, 48 k-points): 20 s on 16 vCPUs (AMD EPYC).", "HSE06 DFPT permittivity and Born charges with their ground state (12 atoms, 48 k-points): 15 min on 32 vCPUs (AMD EPYC).", "r²SCAN DFPT permittivity and Born charges with their ground state (12 atoms, 48 k-points): 91 s on 16 vCPUs (AMD EPYC).", "r²SCAN DFPT permittivity and Born charges with their ground state (12 atoms, 160 k-points, further k-points of its own for the field's response): 86 s on 16 vCPUs (AMD EPYC).", "Together these used 9.1 vCPU-hours."]}}